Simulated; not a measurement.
{"formula": "Ga4GeSb2Se", "space_group": "I-42m", "property": "Seebeck coefficient against doping and temperature", "of": {"carriers": "holes"}, "method": {"name": "Boltzmann equation at a constant relaxation time, on r²SCAN's bands with spin–orbit coupling and without rVV10", "program": "The DFT code and BoltzTraP2 26.3.1", "known_error": "In our tests on 18 doped crystals with gaps under 1 eV in r²SCAN, it missed 76 measured coefficients by 24 μV/K in the median, and nine in ten by under 100."}, "notes": ["BoltzTraP2 interpolated the bands from 185 k-points that symmetry leaves distinct, and misses further points near the edges by about 1 meV.", "The undoped values hang on the gap, and the coefficient above all on the assumption that electrons and holes have the same relaxation time. At 300 K they hold only for a perfect crystal, since a real one's defects can outnumber so few carriers.", "Each mass is that of one parabolic band with as many holes and the same conductivity or Seebeck coefficient. Those are of the holes alone, and count the undoped crystal's own among them.", "The values without an axis are for grains of all orientations side by side.", "While one sign of carrier conducts, the coefficient depends on how the relaxation time changes with energy, and not on its length. The second set of values has scattering in proportion to the density of states, which in doped crystals missed measurements by more, nearly always falling short, and sometimes had the wrong sign.", "Doping only moves the Fermi level in the static crystal's bands, which is crude at 10²¹ per cm³. Phonon drag and polarons are left out, and whether the crystal can be so doped or so heated isn't calculated.", "The remaining notes are on the crystal's structure and ground state.", "The ground state's two gaps alone don't show whether spin–orbit coupling has inverted the bands.", "With spin–orbit coupling a gap in r²SCAN+rVV10 is usually too narrow, unless the bands are inverted, so it needn't be nearer the real one than the gap without."], "caution": "Some of these results are doubtful; see the notes after them.", "structure": {"cell": {"a": 5.921, "c": 11.854}, "sites": [["Ga", "8i", 0.2395, 0.2395, 0.1182], ["Ge", "2a", 0, 0, 0], ["Sb", "4d", 0, 0.5, 0.25], ["Se", "2b", 0, 0, 0.5]], "relaxed_in": "r²SCAN+rVV10", "starting_structure": "a calculated one from the Alexandria database"}, "values": {"net_doping_per_cm3": [1e+18, 1e+19, 1e+20, 1e+21], "seebeck_coefficient_microvolt_per_K": {"300 K": [376, 213, 92, 36], "600 K": [-37, 299, 168, 69], "900 K": [-104, 93, 222, 99]}, "seebeck_coefficient_with_scattering_by_density_of_states_microvolt_per_K": {"300 K": [198, 87, 43, 14], "600 K": [-191, 31, 82, 26], "900 K": [-143, -133, 80, 38]}, "seebeck_coefficient_by_axis_microvolt_per_K": {"a": {"300 K": [367, 210, 92, 37], "600 K": [-35, 298, 169, 71], "900 K": [-104, 95, 224, 100]}, "c": {"300 K": [396, 220, 91, 34], "600 K": [-42, 299, 166, 66], "900 K": [-104, 91, 218, 96]}}, "conductivity_over_relaxation_time_1e18_per_ohm_m_s": {"300 K": [0.082, 0.73, 6.3, 52], "600 K": [0.27, 0.68, 6.0, 51], "900 K": [1.3, 1.2, 5.8, 50]}, "conductivity_over_relaxation_time_by_axis_1e18_per_ohm_m_s": {"a": {"300 K": [0.086, 0.74, 6.3, 53], "600 K": [0.27, 0.69, 6.1, 53], "900 K": [1.3, 1.2, 5.9, 51]}, "c": {"300 K": [0.074, 0.7, 6.2, 48], "600 K": [0.26, 0.67, 5.9, 47], "900 K": [1.3, 1.2, 5.6, 46]}}, "undoped_seebeck_coefficient_microvolt_per_K": {"300 K": -294, "600 K": -171, "900 K": -124}, "undoped_seebeck_coefficient_with_scattering_by_density_of_states_microvolt_per_K": {"300 K": -348, "600 K": -182, "900 K": -141}, "undoped_seebeck_coefficient_by_axis_microvolt_per_K": {"a": {"300 K": -285, "600 K": -170, "900 K": -124}, "c": {"300 K": -314, "600 K": -175, "900 K": -123}}, "undoped_conductivity_over_relaxation_time_1e18_per_ohm_m_s": {"300 K": 0.01, "600 K": 0.31, "900 K": 1.3}, "undoped_conductivity_over_relaxation_time_by_axis_1e18_per_ohm_m_s": {"a": {"300 K": 0.01, "600 K": 0.31, "900 K": 1.3}, "c": {"300 K": 0.0097, "600 K": 0.3, "900 K": 1.3}}, "undoped_carriers_of_each_sign_per_cm3": {"300 K": 2.3e+16, "600 K": 1.1e+18, "900 K": 5.7e+18}, "fermi_level_below_the_valence_band_top_eV": {"300 K": [-0.03, 0.03, 0.15, 0.43], "600 K": [-0.13, -0.03, 0.12, 0.42], "900 K": [-0.16, -0.11, 0.08, 0.4]}, "conductivity_mass_in_electron_masses": {"300 K": [0.34, 0.39, 0.45, 0.55], "600 K": [0.43, 0.43, 0.47, 0.55], "900 K": [0.47, 0.47, 0.49, 0.57]}, "seebeck_mass_in_electron_masses": {"300 K": [0.41, 0.5, 0.7, 1.2], "600 K": [0.64, 0.66, 0.78, 1.2], "900 K": [0.8, 0.8, 0.88, 1.2]}, "highest_power_factor_over_relaxation_time_1e10_W_per_m_K2_s": {"300 K": 6.7, "600 K": 24, "900 K": 48}, "doping_at_that_power_factor_per_cm3": {"300 K": 9e+20, "600 K": 1e+21, "900 K": 1e+21}, "seebeck_coefficient_at_that_power_factor_microvolt_per_K": {"300 K": 37, "600 K": 70, "900 K": 99}, "with_a_coefficient_of_at_least_100_microvolt_per_K": {"highest_power_factor_over_relaxation_time_1e10_W_per_m_K2_s": {"300 K": 5.2, "600 K": 22, "900 K": 48}, "doping_at_that_power_factor_per_cm3": {"300 K": 8e+19, "600 K": 4e+20, "900 K": 1e+21}, "seebeck_coefficient_at_that_power_factor_microvolt_per_K": {"300 K": 100, "600 K": 101, "900 K": 100}}, "gap_of_these_bands_eV": 0.21}, "ground_state": {"method": "r²SCAN+rVV10", "program": "dft", "energy_above_hull_meV_per_atom": 27, "magnetic_order": "none"}, "notes_on_the_results": {"notes": ["The undoped crystal's own electrons and holes change the coefficient by 10 μV/K or more up to 10¹⁹ per cm³ at 600 K and up to 10¹⁹ at 900 K, and the second set's often at heavier doping and lower temperature too. Those values, of which some even have their sign reversed, hang on the gap, and on giving electrons and holes the same relaxation time. r²SCAN usually makes a gap too narrow. HSE06 gives these bands a gap of 0.58 eV.", "The bands have a gap of 0.21 eV, against a gap of 0.38 eV without spin–orbit coupling.", "Within 0.3 eV of their top, the valence bands have maxima at Γ (one valley) and at Γ (one valley, 0.07 eV lower).", "The highest power factor is sought among the dopings of 10¹⁷ to 10²¹ per cm³ that give the coefficient the carriers' own sign, and leave the Fermi level within 0.5 eV of the gap. At 900 K it is still rising at one of those limits. At 300, 600 and 900 K its coefficient is under 100 μV/K in size, so the carriers' own conduction of heat would leave a poor thermoelectric.", "The remaining notes are on the crystal's structure and ground state.", "In r²SCAN+rVV10, a gap as narrow as this crystal's is often half the real one, or less."]}, "run_times": {"this_property": ["r²SCAN single point, 2 runs (8 atoms): 13 s (75 k-points) and 19 s (200 k-points) on 4 vCPUs (AMD EPYC).", "r²SCAN single point with band energies, 3 runs (8 atoms, 147 k-points): from 18 s (bands at 3 k-points) to 37 s (bands at 70 k-points) on 4 vCPUs (AMD EPYC), summing to 76 s.", "r²SCAN+SOC single point with band energies, 4 runs (8 atoms, 5×5×5 k-mesh): from 13 s (bands at 27 k-points) to 37 s (bands at 88 k-points) on 16 vCPUs (AMD EPYC), summing to 1.7 min.", "BoltzTraP2, band interpolation and Boltzmann transport (8 atoms, 12 bands, 185 irreducible k-points): 7 s on 4 vCPUs (AMD EPYC).", "BoltzTraP2, band interpolation and search for valleys (8 atoms, 12 bands, 185 irreducible k-points): 6 s on 4 vCPUs (AMD EPYC).", "Together these used 35 vCPU-minutes."]}}